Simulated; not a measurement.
{"formula": "MgZr(PO4)2·4H2O", "space_group": "P-1", "property": "effective masses", "method": {"name": "r²SCAN without spin–orbit coupling or phonons, as the bare bands' conductivity masses, averaged over each edge's carriers at 300 K", "program": "The DFT code and BoltzTraP2 26.3.1", "known_error": "We have no test on bands as narrow as its holes', whose masses depend strongly on the functional, and whose real carriers often hop as small polarons, while in our tests the electrons' masses of 12 semiconductors were 8% off HSE06's."}, "notes": ["A carrier's mass is the harmonic mean over directions.", "The distance to the next band is the least at one k-point, among the states within 0.1 eV of the edge.", "Values are capped at 50 mₑ. A heavier mass is only rough, and the interpolation's noise can make it far too light.", "Coordinates of k are in the reciprocal axes of the conventional cell.", "The remaining notes are on the crystal's structure and ground state.", "The gap in r²SCAN is typically 20 to 30% too narrow, by our tests."], "structure": {"cell": {"a": 5.259, "b": 9.394, "c": 9.626, "alpha": 97.14, "beta": 92.09, "gamma": 90.56}, "sites": [["Mg", "1a", 0, 0, 0], ["Mg", "1e", 0.5, 0.5, 0], ["Zr", "2i", 0.2436, 0.7529, 0.5096], ["H", "2i", 0.0549, 0.5904, 0.1256], ["H", "2i", 0.0874, 0.7702, 0.8332], ["H", "2i", 0.1778, 0.7405, 0.986], ["H", "2i", 0.2236, 0.1436, 0.8038], ["H", "2i", 0.3029, 0.6605, 0.2007], ["H", "2i", 0.3402, 0.2428, 0.0386], ["H", "2i", 0.4488, 0.3172, 0.1829], ["H", "2i", 0.4402, 0.0558, 0.8689], ["P", "2i", 0.2306, 0.0483, 0.3194], ["P", "2i", 0.2752, 0.4414, 0.6778], ["O", "2i", 0.0161, 0.1578, 0.3481], ["O", "2i", 0.0345, 0.3776, 0.599], ["O", "2i", 0.1604, 0.8138, 0.9223], ["O", "2i", 0.1626, 0.9092, 0.3803], ["O", "2i", 0.2263, 0.6286, 0.1078], ["O", "2i", 0.244, 0.449, 0.8358], ["O", "2i", 0.2636, 0.0145, 0.1622], ["O", "2i", 0.2769, 0.1054, 0.8886], ["O", "2i", 0.3284, 0.5934, 0.6393], ["O", "2i", 0.3557, 0.3347, 0.0981], ["O", "2i", 0.4779, 0.1149, 0.3897], ["O", "2i", 0.502, 0.3428, 0.6378]], "relaxed_in": "r²SCAN", "starting_structure": "a measured one from the Crystallography Open Database"}, "values": {"electron_mass_mₑ": 2.2, "electron_masses_by_direction_mₑ": {"at 18° from [1−10]": 1.3, "at 13° from [110]": 1.6, "normal to the ab plane": "over 50"}, "electron_density_of_states_mass_mₑ": 3.2, "effective_density_of_conduction_states_at_300_K_per_cm3": 1.4e+20, "conduction_bottom_at": "Γ", "distance_to_the_next_conduction_band_eV": 0.13, "hole_mass_mₑ": 8.7, "hole_masses_by_direction_mₑ": {"normal to the bc plane": 3.3, "at 11° from c": 46, "at 11° from the normal to the ac plane": "over 50"}, "hole_density_of_states_mass_mₑ": 13, "effective_density_of_valence_states_at_300_K_per_cm3": 1.1e+21, "valence_top_at": "zone-boundary point k = (0, 0.5, −0.5)", "distance_to_the_next_valence_band_eV": 0.01}, "ground_state": {"method": "r²SCAN", "program": "dft", "energy_above_hull_meV_per_atom": 0, "magnetic_order": "none"}, "notes_on_the_results": {"notes": ["Electrons, whose edge lies at Γ: 1.34 mₑ at 18° from [1−10], 1.63 at 13° from [110] and 560 normal to the ab plane, with a harmonic mean of 2.20. Their density-of-states mass, with all bands and valleys, is 3.16 mₑ. At the edge's own wavevector, the next band lies 0.23 eV higher. Among the states within 0.1 eV of the edge, that vertical distance falls to about 0.13 eV.", "The valence band comes within 0.02 eV of its top at Γ too.", "Holes, whose edge lies at the zone-boundary point k = (0, 0.5, −0.5): 3.27 mₑ normal to the bc plane, 46.2 at 11° from c and 61 at 11° from the normal to the ac plane, with a harmonic mean of 8.74. Their band comes within 0.02 eV of that edge at Γ, where the gap counts as direct. Their density-of-states mass, with all bands and valleys, is 12.5 mₑ. At the edge's own wavevector, the next band lies 0.03 eV lower. Among the states within 0.1 eV of the edge, that vertical distance falls to about 0.01 eV."]}, "run_times": {"this_property": ["r²SCAN single point with band energies, 6 runs (48 atoms, 24 k-points): from 6 s (bands at 1 k-point) to 55 s (bands at 320 k-points) on 16 vCPUs (AMD EPYC), summing to 3.9 min.", "BoltzTraP2, band interpolation and Boltzmann transport (48 atoms, 14 bands, 577 irreducible k-points): 9 s on 4 vCPUs (AMD EPYC).", "Together these used 62 vCPU-minutes."]}}